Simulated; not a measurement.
{"series": "the step X–H + HF → X–F + H₂ (X is the site's own atom), at the dangling bonds in a stack of Al₂O₃ on Si(001)", "what_changes": "the site", "about": "These values are gathered from the members' own records, and the series may have further members that aren't given here. A pair of members is compared in the methods that have both. The methods disagree on it if two put it in opposite orders, each by more than any stated margin, and it's otherwise too close to tell if one is within that margin. Signs are counted likewise. A percentage is null where the mean size is within the margin. Agreement between methods doesn't show that they're right.", "quantities": [{"quantity": "the barrier from the start, in eV", "methods_and_checks": ["Plane-wave PAW DFT, with waves that fade out about a cutoff of 510 eV and end at 561, the one k-point (¼, ¼, ¼) and 0.01 eV of Gaussian smearing. A learned potential proposed each route, and r²SCAN and HSE06 each relaxed its ends and its elastic band, unless a member's note says otherwise. The other hybrids are single points on HSE06's path, and the other functionals on r²SCAN's. Each member has its own lowest route, so the partner atoms can differ, as well as what the series changes. A route has a start and an end. Each is this route's own local minimum, with the reactants or the products side by side, and their lowest form can lie well under it. A site alone was relaxed once from the clean stack's structure, with no search for lower forms. Against 10 measured activation energies of H₂'s reaction with dangling bonds and of the H's loss, with zero-point terms, HSE06 was 0.35 eV off on average (16% of their size). That missed our marks, but beat predicting no change between like cases. The others' mean misses were: HISS 0.36 eV (17%), r²SCAN 0.39 eV (18%). At the Si and Ge of a channel, its barriers counted from H₂ in the gas were on average 0.33 eV too low (21%), and its energies to free an H atom 0.48 eV too high (18%). Some of the measured barriers count from H₂ dissolved in the oxide, which could move that first error by 0.1 eV (6%) either way. Those are all in Si, SiGe, SiC or SiO₂, and no other material's, passivant's or step's energy was checked. On Al₂O₃ on Si(001): The disorder of so small a cell leaves a built-in field of about 0.7 V/nm in the film, in HSE06, which shifts its levels with depth."], "members": [{"member": "a dangling bond on Si, backed by three Si, at H108, 0.9 Å into the Si from interface 1, the upper (001) face of Si under Al₂O₃", "note": "In HSE06 and r²SCAN the step between the relaxed ends differs from its name, as O216–H258 also breaks.", "HSE06": 1.88, "HISS": 2.0, "r²SCAN": 1.8, "r²SCAN+rVV10": 1.79, "RPBE": 1.63}, {"member": "a dangling bond on Si, backed by three Si, at H126, 0.5 Å into the Si from interface 2, the lower (001) face of Si under Al₂O₃", "HSE06": 1.38, "HISS": 1.52, "r²SCAN": 1.3, "r²SCAN+rVV10": 1.29, "RPBE": 1.03}, {"member": "a dangling bond on Si, backed by two Si and one O, at H114, 0.6 Å into the Si from interface 1, the upper (001) face of Si under Al₂O₃", "HSE06": 1.7, "HISS": 1.85, "r²SCAN": 1.64, "r²SCAN+rVV10": 1.64, "RPBE": 1.41}, {"member": "a dangling bond on Si, backed by two Si and one O, at H120, 0.6 Å into the Si from interface 2, the lower (001) face of Si under Al₂O₃", "note": "An H lies between its bonds at only one of HSE06's and r²SCAN's tops. So r²SCAN's zero-point terms may not suit the hybrids' barriers, and neither the hybrids' rates nor an isotope ratio is given.", "HSE06": 0.49, "HISS": 0.54, "r²SCAN": 0.46, "r²SCAN+rVV10": 0.46, "RPBE": 0.46}], "agreement": {"margin": 0.05, "all methods": {"on_each_member's_sign": {"agree": 4, "disagree": 0}, "on_each_pair's_order": {"agree": 6, "disagree": 0}}, "HISS against HSE06": {"on_each_member's_sign": {"agree": 4, "disagree": 0}, "on_each_pair's_order": {"agree": 6, "disagree": 0}, "mean_difference": 0.115, "mean_absolute_difference_as_percent_of_the_mean_size": 8.4, "mean_absolute_difference_in_changes_between_members_as_percent_of_their_mean_size": 7.1}, "r²SCAN against HSE06": {"on_each_member's_sign": {"agree": 4, "disagree": 0}, "on_each_pair's_order": {"agree": 6, "disagree": 0}, "mean_difference": -0.0625, "mean_absolute_difference_as_percent_of_the_mean_size": 4.6, "mean_absolute_difference_in_changes_between_members_as_percent_of_their_mean_size": 3.8}, "r²SCAN+rVV10 against HSE06": {"on_each_member's_sign": {"agree": 4, "disagree": 0}, "on_each_pair's_order": {"agree": 6, "disagree": 0}, "mean_difference": -0.0675, "mean_absolute_difference_as_percent_of_the_mean_size": 5.0, "mean_absolute_difference_in_changes_between_members_as_percent_of_their_mean_size": 4.7}, "RPBE against HSE06": {"on_each_member's_sign": {"agree": 4, "disagree": 0}, "on_each_pair's_order": {"agree": 6, "disagree": 0}, "mean_difference": -0.23, "mean_absolute_difference_as_percent_of_the_mean_size": 16.9, "mean_absolute_difference_in_changes_between_members_as_percent_of_their_mean_size": 22.3}}}, {"quantity": "the reverse barrier, in eV", "methods_and_checks": ["Plane-wave PAW DFT, with waves that fade out about a cutoff of 510 eV and end at 561, the one k-point (¼, ¼, ¼) and 0.01 eV of Gaussian smearing. A learned potential proposed each route, and r²SCAN and HSE06 each relaxed its ends and its elastic band, unless a member's note says otherwise. The other hybrids are single points on HSE06's path, and the other functionals on r²SCAN's. Each member has its own lowest route, so the partner atoms can differ, as well as what the series changes. A route has a start and an end. Each is this route's own local minimum, with the reactants or the products side by side, and their lowest form can lie well under it. A site alone was relaxed once from the clean stack's structure, with no search for lower forms. Against 10 measured activation energies of H₂'s reaction with dangling bonds and of the H's loss, with zero-point terms, HSE06 was 0.35 eV off on average (16% of their size). That missed our marks, but beat predicting no change between like cases. The others' mean misses were: HISS 0.36 eV (17%), r²SCAN 0.39 eV (18%). At the Si and Ge of a channel, its barriers counted from H₂ in the gas were on average 0.33 eV too low (21%), and its energies to free an H atom 0.48 eV too high (18%). Some of the measured barriers count from H₂ dissolved in the oxide, which could move that first error by 0.1 eV (6%) either way. Those are all in Si, SiGe, SiC or SiO₂, and no other material's, passivant's or step's energy was checked. On Al₂O₃ on Si(001): The disorder of so small a cell leaves a built-in field of about 0.7 V/nm in the film, in HSE06, which shifts its levels with depth."], "members": [{"member": "a dangling bond on Si, backed by three Si, at H108, 0.9 Å into the Si from interface 1, the upper (001) face of Si under Al₂O₃", "note": "In HSE06 and r²SCAN the step between the relaxed ends differs from its name, as O216–H258 also breaks.", "HSE06": 1.87, "HISS": 2.05, "r²SCAN": 1.84, "r²SCAN+rVV10": 1.82, "RPBE": 1.59}, {"member": "a dangling bond on Si, backed by three Si, at H126, 0.5 Å into the Si from interface 2, the lower (001) face of Si under Al₂O₃", "HSE06": 1.9, "HISS": 2.08, "r²SCAN": 1.83, "r²SCAN+rVV10": 1.81, "RPBE": 1.66}, {"member": "a dangling bond on Si, backed by two Si and one O, at H114, 0.6 Å into the Si from interface 1, the upper (001) face of Si under Al₂O₃", "HSE06": 1.44, "HISS": 1.57, "r²SCAN": 1.45, "r²SCAN+rVV10": 1.44, "RPBE": 1.24}, {"member": "a dangling bond on Si, backed by two Si and one O, at H120, 0.6 Å into the Si from interface 2, the lower (001) face of Si under Al₂O₃", "note": "An H lies between its bonds at only one of HSE06's and r²SCAN's tops. So r²SCAN's zero-point terms may not suit the hybrids' barriers, and neither the hybrids' rates nor an isotope ratio is given.", "HSE06": 1.53, "HISS": 1.62, "r²SCAN": 1.65, "r²SCAN+rVV10": 1.65, "RPBE": 1.56}], "agreement": {"margin": 0.05, "all methods": {"on_each_member's_sign": {"agree": 4, "disagree": 0}, "on_each_pair's_order": {"agree": 3, "disagree": 0, "too_close_to_tell": 3}}, "HISS against HSE06": {"on_each_member's_sign": {"agree": 4, "disagree": 0}, "on_each_pair's_order": {"agree": 4, "disagree": 0, "too_close_to_tell": 2}, "mean_difference": 0.145, "mean_absolute_difference_as_percent_of_the_mean_size": 8.6, "mean_absolute_difference_in_changes_between_members_as_percent_of_their_mean_size": 18.6}, "r²SCAN against HSE06": {"on_each_member's_sign": {"agree": 4, "disagree": 0}, "on_each_pair's_order": {"agree": 5, "disagree": 0, "too_close_to_tell": 1}, "mean_difference": 0.0075, "mean_absolute_difference_as_percent_of_the_mean_size": 3.4, "mean_absolute_difference_in_changes_between_members_as_percent_of_their_mean_size": 35.5}, "r²SCAN+rVV10 against HSE06": {"on_each_member's_sign": {"agree": 4, "disagree": 0}, "on_each_pair's_order": {"agree": 5, "disagree": 0, "too_close_to_tell": 1}, "mean_difference": -0.005, "mean_absolute_difference_as_percent_of_the_mean_size": 3.9, "mean_absolute_difference_in_changes_between_members_as_percent_of_their_mean_size": 39.5}, "RPBE against HSE06": {"on_each_member's_sign": {"agree": 4, "disagree": 0}, "on_each_pair's_order": {"agree": 4, "disagree": 0, "too_close_to_tell": 2}, "mean_difference": -0.172, "mean_absolute_difference_as_percent_of_the_mean_size": 11.1, "mean_absolute_difference_in_changes_between_members_as_percent_of_their_mean_size": 56.4}}}, {"quantity": "the reaction energy, in eV", "methods_and_checks": ["Plane-wave PAW DFT, with waves that fade out about a cutoff of 510 eV and end at 561, the one k-point (¼, ¼, ¼) and 0.01 eV of Gaussian smearing. A learned potential proposed each route, and r²SCAN and HSE06 each relaxed its ends and its elastic band, unless a member's note says otherwise. The other hybrids are single points on HSE06's path, and the other functionals on r²SCAN's. Each member has its own lowest route, so the partner atoms can differ, as well as what the series changes. A route has a start and an end. Each is this route's own local minimum, with the reactants or the products side by side, and their lowest form can lie well under it. A site alone was relaxed once from the clean stack's structure, with no search for lower forms. Against 10 measured activation energies of H₂'s reaction with dangling bonds and of the H's loss, with zero-point terms, HSE06 was 0.35 eV off on average (16% of their size). That missed our marks, but beat predicting no change between like cases. The others' mean misses were: HISS 0.36 eV (17%), r²SCAN 0.39 eV (18%). At the Si and Ge of a channel, its barriers counted from H₂ in the gas were on average 0.33 eV too low (21%), and its energies to free an H atom 0.48 eV too high (18%). Some of the measured barriers count from H₂ dissolved in the oxide, which could move that first error by 0.1 eV (6%) either way. Those are all in Si, SiGe, SiC or SiO₂, and no other material's, passivant's or step's energy was checked. On Al₂O₃ on Si(001): The disorder of so small a cell leaves a built-in field of about 0.7 V/nm in the film, in HSE06, which shifts its levels with depth."], "members": [{"member": "a dangling bond on Si, backed by three Si, at H108, 0.9 Å into the Si from interface 1, the upper (001) face of Si under Al₂O₃", "note": "In HSE06 and r²SCAN the step between the relaxed ends differs from its name, as O216–H258 also breaks.", "HSE06": 0.01, "HISS": -0.05, "r²SCAN": -0.04, "r²SCAN+rVV10": -0.03, "RPBE": 0.04}, {"member": "a dangling bond on Si, backed by three Si, at H126, 0.5 Å into the Si from interface 2, the lower (001) face of Si under Al₂O₃", "HSE06": -0.52, "HISS": -0.56, "r²SCAN": -0.54, "r²SCAN+rVV10": -0.52, "RPBE": -0.63}, {"member": "a dangling bond on Si, backed by two Si and one O, at H114, 0.6 Å into the Si from interface 1, the upper (001) face of Si under Al₂O₃", "HSE06": 0.26, "HISS": 0.28, "r²SCAN": 0.19, "r²SCAN+rVV10": 0.21, "RPBE": 0.17}, {"member": "a dangling bond on Si, backed by two Si and one O, at H120, 0.6 Å into the Si from interface 2, the lower (001) face of Si under Al₂O₃", "note": "An H lies between its bonds at only one of HSE06's and r²SCAN's tops. So r²SCAN's zero-point terms may not suit the hybrids' barriers, and neither the hybrids' rates nor an isotope ratio is given.", "HSE06": -1.04, "HISS": -1.08, "r²SCAN": -1.18, "r²SCAN+rVV10": -1.19, "RPBE": -1.1}], "agreement": {"margin": 0.05, "all methods": {"on_each_member's_sign": {"agree": 3, "disagree": 0, "too_close_to_tell": 1}, "on_each_pair's_order": {"agree": 6, "disagree": 0}}, "HISS against HSE06": {"on_each_member's_sign": {"agree": 3, "disagree": 0, "too_close_to_tell": 1}, "on_each_pair's_order": {"agree": 6, "disagree": 0}, "mean_difference": -0.03, "mean_absolute_difference_as_percent_of_the_mean_size": 8.7, "mean_absolute_difference_in_changes_between_members_as_percent_of_their_mean_size": 5.4}, "r²SCAN against HSE06": {"on_each_member's_sign": {"agree": 3, "disagree": 0, "too_close_to_tell": 1}, "on_each_pair's_order": {"agree": 6, "disagree": 0}, "mean_difference": -0.07, "mean_absolute_difference_as_percent_of_the_mean_size": 15.3, "mean_absolute_difference_in_changes_between_members_as_percent_of_their_mean_size": 8.6}, "r²SCAN+rVV10 against HSE06": {"on_each_member's_sign": {"agree": 3, "disagree": 0, "too_close_to_tell": 1}, "on_each_pair's_order": {"agree": 6, "disagree": 0}, "mean_difference": -0.06, "mean_absolute_difference_as_percent_of_the_mean_size": 13.1, "mean_absolute_difference_in_changes_between_members_as_percent_of_their_mean_size": 10.4}, "RPBE against HSE06": {"on_each_member's_sign": {"agree": 3, "disagree": 0, "too_close_to_tell": 1}, "on_each_pair's_order": {"agree": 6, "disagree": 0}, "mean_difference": -0.0575, "mean_absolute_difference_as_percent_of_the_mean_size": 15.8, "mean_absolute_difference_in_changes_between_members_as_percent_of_their_mean_size": 10.2}}}, {"quantity": "the top's height over the separated reactants, with the site neutral, any molecule in the gas and any carrier at the band edge of Si, in eV", "methods_and_checks": ["Plane-wave PAW DFT, with waves that fade out about a cutoff of 510 eV and end at 561, the one k-point (¼, ¼, ¼) and 0.01 eV of Gaussian smearing. A learned potential proposed each route, and r²SCAN and HSE06 each relaxed its ends and its elastic band, unless a member's note says otherwise. The other hybrids are single points on HSE06's path, and the other functionals on r²SCAN's. Each member has its own lowest route, so the partner atoms can differ, as well as what the series changes. A route has a start and an end. Each is this route's own local minimum, with the reactants or the products side by side, and their lowest form can lie well under it. A site alone was relaxed once from the clean stack's structure, with no search for lower forms. Against 10 measured activation energies of H₂'s reaction with dangling bonds and of the H's loss, with zero-point terms, HSE06 was 0.35 eV off on average (16% of their size). That missed our marks, but beat predicting no change between like cases. The others' mean misses were: HISS 0.36 eV (17%), r²SCAN 0.39 eV (18%). At the Si and Ge of a channel, its barriers counted from H₂ in the gas were on average 0.33 eV too low (21%), and its energies to free an H atom 0.48 eV too high (18%). Some of the measured barriers count from H₂ dissolved in the oxide, which could move that first error by 0.1 eV (6%) either way. Those are all in Si, SiGe, SiC or SiO₂, and no other material's, passivant's or step's energy was checked. On Al₂O₃ on Si(001): The disorder of so small a cell leaves a built-in field of about 0.7 V/nm in the film, in HSE06, which shifts its levels with depth."], "members": [{"member": "a dangling bond on Si, backed by three Si, at H108, 0.9 Å into the Si from interface 1, the upper (001) face of Si under Al₂O₃", "note": "In HSE06 and r²SCAN the step between the relaxed ends differs from its name, as O216–H258 also breaks.", "HSE06": 1.75, "HISS": 1.84, "r²SCAN": 1.46, "r²SCAN+rVV10": 1.28, "RPBE": 1.92}, {"member": "a dangling bond on Si, backed by three Si, at H126, 0.5 Å into the Si from interface 2, the lower (001) face of Si under Al₂O₃", "HSE06": 1.38, "HISS": 1.48, "r²SCAN": 1.09, "r²SCAN+rVV10": 0.93, "RPBE": 1.43}, {"member": "a dangling bond on Si, backed by two Si and one O, at H114, 0.6 Å into the Si from interface 1, the upper (001) face of Si under Al₂O₃", "HSE06": 1.34, "HISS": 1.4, "r²SCAN": 1.06, "r²SCAN+rVV10": 0.89, "RPBE": 1.49}, {"member": "a dangling bond on Si, backed by two Si and one O, at H120, 0.6 Å into the Si from interface 2, the lower (001) face of Si under Al₂O₃", "note": "An H lies between its bonds at only one of HSE06's and r²SCAN's tops. So r²SCAN's zero-point terms may not suit the hybrids' barriers, and neither the hybrids' rates nor an isotope ratio is given.", "HSE06": 0.68, "HISS": 0.68, "r²SCAN": 0.49, "r²SCAN+rVV10": 0.33, "RPBE": 1.09}], "agreement": {"margin": 0.05, "all methods": {"on_each_member's_sign": {"agree": 4, "disagree": 0}, "on_each_pair's_order": {"agree": 5, "disagree": 1}}, "HISS against HSE06": {"on_each_member's_sign": {"agree": 4, "disagree": 0}, "on_each_pair's_order": {"agree": 5, "disagree": 0, "too_close_to_tell": 1}, "mean_difference": 0.0625, "mean_absolute_difference_as_percent_of_the_mean_size": 4.9, "mean_absolute_difference_in_changes_between_members_as_percent_of_their_mean_size": 10.2}, "r²SCAN against HSE06": {"on_each_member's_sign": {"agree": 4, "disagree": 0}, "on_each_pair's_order": {"agree": 5, "disagree": 0, "too_close_to_tell": 1}, "mean_difference": -0.262, "mean_absolute_difference_as_percent_of_the_mean_size": 20.4, "mean_absolute_difference_in_changes_between_members_as_percent_of_their_mean_size": 9.5}, "r²SCAN+rVV10 against HSE06": {"on_each_member's_sign": {"agree": 4, "disagree": 0}, "on_each_pair's_order": {"agree": 5, "disagree": 0, "too_close_to_tell": 1}, "mean_difference": -0.43, "mean_absolute_difference_as_percent_of_the_mean_size": 33.4, "mean_absolute_difference_in_changes_between_members_as_percent_of_their_mean_size": 11.1}, "RPBE against HSE06": {"on_each_member's_sign": {"agree": 4, "disagree": 0}, "on_each_pair's_order": {"agree": 5, "disagree": 0, "too_close_to_tell": 1}, "mean_difference": 0.195, "mean_absolute_difference_as_percent_of_the_mean_size": 15.1, "mean_absolute_difference_in_changes_between_members_as_percent_of_their_mean_size": 33.8}}}, {"quantity": "the reaction energy between the separated reactants and products, in eV", "methods_and_checks": ["Plane-wave PAW DFT, with waves that fade out about a cutoff of 510 eV and end at 561, the one k-point (¼, ¼, ¼) and 0.01 eV of Gaussian smearing. A learned potential proposed each route, and r²SCAN and HSE06 each relaxed its ends and its elastic band, unless a member's note says otherwise. The other hybrids are single points on HSE06's path, and the other functionals on r²SCAN's. Each member has its own lowest route, so the partner atoms can differ, as well as what the series changes. A route has a start and an end. Each is this route's own local minimum, with the reactants or the products side by side, and their lowest form can lie well under it. A site alone was relaxed once from the clean stack's structure, with no search for lower forms. Against 10 measured activation energies of H₂'s reaction with dangling bonds and of the H's loss, with zero-point terms, HSE06 was 0.35 eV off on average (16% of their size). That missed our marks, but beat predicting no change between like cases. The others' mean misses were: HISS 0.36 eV (17%), r²SCAN 0.39 eV (18%). At the Si and Ge of a channel, its barriers counted from H₂ in the gas were on average 0.33 eV too low (21%), and its energies to free an H atom 0.48 eV too high (18%). Some of the measured barriers count from H₂ dissolved in the oxide, which could move that first error by 0.1 eV (6%) either way. Those are all in Si, SiGe, SiC or SiO₂, and no other material's, passivant's or step's energy was checked. On Al₂O₃ on Si(001): The disorder of so small a cell leaves a built-in field of about 0.7 V/nm in the film, in HSE06, which shifts its levels with depth."], "members": [{"member": "a dangling bond on Si, backed by three Si, at H108, 0.9 Å into the Si from interface 1, the upper (001) face of Si under Al₂O₃", "note": "In HSE06 and r²SCAN the step between the relaxed ends differs from its name, as O216–H258 also breaks.", "HSE06": -0.68, "HISS": -0.74, "r²SCAN": -0.91, "r²SCAN+rVV10": -0.97, "RPBE": -0.56}, {"member": "a dangling bond on Si, backed by three Si, at H126, 0.5 Å into the Si from interface 2, the lower (001) face of Si under Al₂O₃", "HSE06": -0.88, "HISS": -0.91, "r²SCAN": -1.07, "r²SCAN+rVV10": -1.11, "RPBE": -0.89}, {"member": "a dangling bond on Si, backed by two Si and one O, at H114, 0.6 Å into the Si from interface 1, the upper (001) face of Si under Al₂O₃", "HSE06": -0.92, "HISS": -0.95, "r²SCAN": -1.14, "r²SCAN+rVV10": -1.2, "RPBE": -0.84}, {"member": "a dangling bond on Si, backed by two Si and one O, at H120, 0.6 Å into the Si from interface 2, the lower (001) face of Si under Al₂O₃", "note": "An H lies between its bonds at only one of HSE06's and r²SCAN's tops. So r²SCAN's zero-point terms may not suit the hybrids' barriers, and neither the hybrids' rates nor an isotope ratio is given.", "HSE06": -1.15, "HISS": -1.19, "r²SCAN": -1.36, "r²SCAN+rVV10": -1.41, "RPBE": -1.08}], "agreement": {"margin": 0.05, "all methods": {"on_each_member's_sign": {"agree": 4, "disagree": 0}, "on_each_pair's_order": {"agree": 5, "disagree": 0, "too_close_to_tell": 1}}, "HISS against HSE06": {"on_each_member's_sign": {"agree": 4, "disagree": 0}, "on_each_pair's_order": {"agree": 5, "disagree": 0, "too_close_to_tell": 1}, "mean_difference": -0.04, "mean_absolute_difference_as_percent_of_the_mean_size": 4.4, "mean_absolute_difference_in_changes_between_members_as_percent_of_their_mean_size": 6.9}, "r²SCAN against HSE06": {"on_each_member's_sign": {"agree": 4, "disagree": 0}, "on_each_pair's_order": {"agree": 5, "disagree": 0, "too_close_to_tell": 1}, "mean_difference": -0.213, "mean_absolute_difference_as_percent_of_the_mean_size": 23.4, "mean_absolute_difference_in_changes_between_members_as_percent_of_their_mean_size": 9.0}, "r²SCAN+rVV10 against HSE06": {"on_each_member's_sign": {"agree": 4, "disagree": 0}, "on_each_pair's_order": {"agree": 5, "disagree": 0, "too_close_to_tell": 1}, "mean_difference": -0.265, "mean_absolute_difference_as_percent_of_the_mean_size": 29.2, "mean_absolute_difference_in_changes_between_members_as_percent_of_their_mean_size": 13.8}, "RPBE against HSE06": {"on_each_member's_sign": {"agree": 4, "disagree": 0}, "on_each_pair's_order": {"agree": 5, "disagree": 0, "too_close_to_tell": 1}, "mean_difference": 0.065, "mean_absolute_difference_as_percent_of_the_mean_size": 7.7, "mean_absolute_difference_in_changes_between_members_as_percent_of_their_mean_size": 27.6}}}]}